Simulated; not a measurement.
{"formula": "TaC2H6TeCl5", "space_group": "Cmc2_1", "property": "relaxed structure and formation energy", "method": {"name": "r²SCAN+rVV10", "program": "dft", "known_error": "On molecular and organic crystals with hydrogen in our tests, none with a Hubbard U, it put 14 formation energies 0.1 eV per atom below their measured enthalpies, and made volumes 5% too small, on average. Its competing phases and elements may have used any of our builds. Put on one zero, their energies agreed within 0.13 meV per atom in nine of ten, but about one magnetic run in fifty ended in another state."}, "notes": ["The values with spin–orbit coupling rest on a further run, with no atom moved. All the others leave it out.", "The hull is built from a list of measured and predicted phases of these elements, in the same method. Most of those were relaxed by a learned potential and then loosely by DFT, which in a few left the potential's cell as it was.", "In our tests the cohesive energies of 22 transition metals missed by 0.4 eV per atom on average, and a compound carries its elements' errors in proportion.", "The formation energy leaves out zero-point energy, which matters with so much hydrogen.", "The cohesive energy is relative to free atoms, and not to free molecules.", "An organic compound can lie far above the hull and still keep, since its bonds change only over high barriers.", "A label such as H1 counts that element's sites, in the structure's order.", "Our list of phases has no other structure of this formula, so none was compared.", "In a crystal of molecules, the gap in r²SCAN+rVV10 was typically 35 to 45% narrower than by G₀W₀ in our tests.", "With spin–orbit coupling a gap in r²SCAN+rVV10 is usually too narrow, so it needn't be nearer the real one than the gap without."], "values": {"formation_energy_eV_per_atom": -0.743, "energy_above_hull_meV_per_atom": 48, "cohesive_energy_eV_per_atom": 3.87, "band_gap_eV": 2.04, "gap_is_direct": true, "least_direct_gap_eV": 2.04, "density_g_per_cm3": 3.3, "volume_Å3_per_atom": 17.3, "magnetic_order": "none", "formation_energy_with_spin_orbit_eV_per_atom": -0.741, "band_gap_with_spin_orbit_eV": 1.93, "least_direct_gap_with_spin_orbit_eV": 1.93, "dimensions_of_bonding": 0, "is_polar": true, "nearest_neighbours_Å": {"C–H": 1.09, "C–Te": 2.13, "Ta–Cl": 2.31}, "neighbours": {"Ta": "5 Cl (1 at 2.31, 3 at 2.33 and 1 at 2.34 Å) and 1 Te at 2.99 Å [TaCl₅Te octahedron, angles 82 to 98°]", "C": "3 H at 1.09 Å and 1 Te at 2.13 Å", "H1, H2 and H3": "1 C at 1.09 Å", "Te": "2 C at 2.13 Å (93° apart) and 1 Ta at 2.99 Å", "Cl1, Cl2, Cl3 and Cl4": "1 Ta at 2.31 to 2.34 Å"}, "lowest_mixture_of_other_formulas": [{"formula": "CH4", "space_group": "I-43m", "share_of_atoms": 0.5, "formation_energy_eV_per_atom": -0.258, "structure_is_from": "the Materials Project"}, {"formula": "TaCl5", "space_group": "C2/m", "share_of_atoms": 0.4, "formation_energy_eV_per_atom": -1.654, "structure_is_from": "the Materials Project"}, {"formula": "Te", "share_of_atoms": 0.067}, {"formula": "C", "share_of_atoms": 0.033}], "energy_above_that_mixture_meV_per_atom": 48}, "measured": ["Measured at 100 K: a = 8.023 Å, b = 11.998 Å and c = 10.752 Å (Benjamin et al., Dalton Transactions, 2014; COD 7032613). The relaxed volume is 0.3% larger. In the measured cell, the relaxed fractional coordinates put every atom but H within 0.06 Å of its measured place, and every H within 0.24 Å. A measured place of H is often rough, above all where it was found with X-rays, which hardly see H and put it too near the atom that it is bonded to.", "Measured: volume 17.25 Å³/atom (100 K, diffraction)."], "structure": {"cell": {"a": 8.055, "b": 11.981, "c": 10.759}, "sites": [["Ta", "4a", 0, 0.2101, 0], ["C", "8b", 0.1923, 0.4536, 0.205], ["H", "8b", 0.1654, 0.3877, 0.2717], ["H", "8b", 0.1921, 0.4643, 0.7481], ["H", "8b", 0.1904, 0.0619, 0.6582], ["Te", "4a", 0, 0.4516, 0.0686], ["Cl", "4a", 0, 0.0221, 0.9511], ["Cl", "4a", 0, 0.1815, 0.2142], ["Cl", "4a", 0, 0.2731, 0.7941], ["Cl", "8b", 0.2137, 0.2643, 0.5033]], "relaxed_in": "r²SCAN+rVV10", "before_relaxation": {"source": "a measured one from the Crystallography Open Database", "space_group": "Cmc2_1", "cell": {"a": 8.023, "b": 11.998, "c": 10.752}, "sites": [["Ta", "4a", 0, 0.2102, 0], ["C", "8b", 0.197, 0.451, 0.2068], ["H", "8b", 0.187, 0.3847, 0.2597], ["H", "8b", 0.1876, 0.482, 0.7576], ["H", "8b", 0.1949, 0.0501, 0.6644], ["Te", "4a", 0, 0.4492, 0.0696], ["Cl", "4a", 0, 0.0249, 0.9493], ["Cl", "4a", 0, 0.1818, 0.2113], ["Cl", "4a", 0, 0.275, 0.7984], ["Cl", "8b", 0.2147, 0.2663, 0.5023]]}}, "notes_on_the_results": {"notes": ["DFT reaches this structure both by itself and after a learned potential has taken the relaxation's first steps. No distortion of lower symmetry was looked for, except any that an order of spins or orbitals brings, so the crystal may be unstable against one.", "The strongest bonds, judged by their lengths, form separate TaC₂H₆TeCl₅ groups, and the shortest contact between those is H–Cl at 2.81 Å. Between atoms other than H it is Cl–Cl at 3.44 Å.", "The formation energy is relative to bcc Ta, graphite, H₂ molecules, trigonal Te and Cl₂ molecules.", "No moments survive from a start with parallel spins.", "The band gap is direct, at Γ."]}, "run_times": {"relaxation_and_ground_state": ["The learned potential PET-MAD, first guess at the structure, which DFT may not use (30 atoms): 13 s on 4 vCPUs (Intel Xeon).", "r²SCAN+rVV10 single point, 2 runs (30 atoms, spin-polarised): 10 s (24 k-points) and 15 s (18 k-points) on 16 vCPUs (AMD EPYC).", "r²SCAN+rVV10 single point (30 atoms, 16 k-points): 14 s on 4 vCPUs (AMD EPYC).", "r²SCAN+rVV10 relaxation, 4 runs (30 atoms): from 10 s (96 k-points, 2 steps) to 20 s (18 k-points, 10 steps) on 16 vCPUs (AMD EPYC), summing to 58 s.", "r²SCAN+rVV10 single point with band energies, 2 runs (30 atoms, 24 k-points): 7 s (bands at 4 k-points) and 15 s (bands at 39 k-points) on 16 vCPUs (AMD EPYC).", "r²SCAN+rVV10+SOC single point with band energies, 2 runs (30 atoms, 16 k-points): 19 s (with a search for the band edges over many further k-points) and 23 s (bands at 11 k-points) on 16 vCPUs (AMD EPYC).", "Together these used 41 vCPU-minutes."]}}